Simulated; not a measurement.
{"film": "amorphous In–Ga–Zn oxide (In:Ga:Zn = 1:3:2)", "defect": "one added F", "series": "Added F atoms in amorphous In–Ga–Zn oxide (In:Ga:Zn = 1:3:2), from site to site", "method": "Plane-wave PAW DFT in our DFT code, at the one k-point (¼, ¼, ¼) and at the film's own fixed lattice. r²SCAN found the structures, with the middle of a smooth cutoff at 330 eV in the searches and then at 540 eV. HSE06, DD-PBE0 and HISS are single points at those structures, at 510 eV. DD-PBE0 has 1/ε∞ = 0.294 of exact exchange, by the film's calculated ε∞, and HISS is a double range-separated hybrid. An even number of electrons was relaxed without spin, and then tested for a lower magnetic state in r²SCAN, but not in the hybrids. \"HSE06, relaxed\" is no single point, but has each structure converged again in HSE06. At each charge DFT relaxed starting structures about the site. Where a first round of those gave a form of the wanted sort, with an even number of electrons, a learned potential proposed more. The lowest form of that sort was taken, which needn't be the lowest in the cell. Where hops were searched, it then settled, step by step, into any lower minimum that it reaches with its charge kept, either over less than 0.2 eV or, if that minimum is no hop away, by a way no higher than its lowest hop. The film wasn't annealed about it. Only the ion F⁻ was searched, between the film's atoms or in the place of an O that it pushes out. The first starts lay within about 3.5 Å of the chosen O, and were followed wherever they relaxed to. A formation energy has the Fermi level at the same method's conduction edge, counts F from ½F₂ at rest, and has Kumagai and Oba's correction for a charge's images. The edges are from a 2×2×2 mesh through Γ. Electrons that spread over more than a quarter of the atoms are the band's, and give no value. Atoms' charges and spins, lengths and harmonic wavenumbers are r²SCAN's, the last with all but the defect's own atoms held. A free energy adds the ideal gases, those atoms' modes and an O₂'s spin states, less the chosen O's three modes for each O of the film that those atoms include or replace, and no other change in the film's vibrations or edges. To see whether the glass itself had relaxed, each of r²SCAN's forms was undone and relaxed, which can miss a gain. A form one hop away wasn't, and may include one. It's the end of a hop that was recorded, and others may end lower. In, Ga and Zn count as bonded to O, F or N within 2.65, 2.35 and 2.5 Å, and to Cl within 0.35 more. Two anions are bonded within 2.1 Å, or 2.3 with Cl. A metal's count of O leaves out an added O₂. Its bond to O is broken or made if it passes that length by 0.15 Å on both sides. Coordinates are in Å from the middle of the defect's anions, or from the O that has most of a lone hole, as are a form's distances to the chosen site and to other forms. The film's change leaves out any atom that is added or taken out, with its bonds.", "film's_making": "The film is modelled by 8 cubic, periodic and stoichiometric cells of 168 atoms, with no surface and no hydrogen of their own. A learned potential cooled each from a melt, at 10 K/ps from 1,900 to 700 K, at no pressure. r²SCAN relaxed the cells to zero pressure, though a cube keeps a shear stress of about 1 GPa, and aged them: it put a vacancy (neutral, and +2) or a proton at each O, or a hydride beside each metal atom, relaxed, undid that and relaxed again, and kept any form that was over 0.04 eV lower with no O–O or metal–metal bond. A wider search can still find lower ones. A sputtered or ALD film isn't made so, and its structure may differ.", "known_errors": "At 30 sites of ten such defects in three compositions, r²SCAN's search was repeated with up to twice the starts and other random shakes. Of their 55 forms, 51 kept their energy within 0.05 eV. The other four differed by 0.3 to 0.5 eV (20 to 35% of r²SCAN's mean gap), two each way, so a search can miss a lower form. In cells four times as large, relaxed again in r²SCAN at the lower cutoff and with no new search, 55 formation energies moved by 0.13 eV, and 39 levels by 0.12 (root mean squares; both about 9% of that gap). Those of charged added O, of two holes and of two trapped electrons moved by up to 0.5. At the same structures, 16 r²SCAN levels differed in VASP by 0.04 eV, and 47 formation energies by 0.08 (root mean squares; 3 and 6% of that gap).", "lab_check": "No energy or level of this defect in an amorphous film was compared with a measurement, so those and their trends with composition are unchecked. In crystals, the enthalpies of making ZnF₂ and GaF₃ from their metals' oxides and F₂, with O₂ given off, were compared with measured ones, at 298 K and with r²SCAN's harmonic modes. HSE06's were 2.5% off (0.05 eV for each F; a root mean square), within our bar of 0.2 eV, r²SCAN's and DD-PBE0's 3%, and HISS's 6%. HSE06's gap of amorphous InGaZnO₄ is 21% under measured ones, and DD-PBE0's and HISS's are 8 to 9% over.", "cell": {"atoms": "In12 Ga36 Zn24 O96", "side_Å": 12.84, "film's_density_g/cm³": 5.48}, "site": "cell 8, site 108, an O that was chosen at random, apart from its cell's others", "cell's_gap_eV": {"r²SCAN": 1.59, "HSE06": 2.72, "DD-PBE0": 3.86, "HISS": 3.68, "HSE06, relaxed": 2.79}, "calculated_static_permittivity_in_the_correction": 11.3, "charges": [{"charge": "−1", "starting_structures": "45", "it_is": "a fluoride ion", "its_anions": [{"atom": "F", "its_metals_(and_how_many_O_each_has)": "Ga at 1.97 Å (5 O), Ga at 2.20 Å (4 O)", "Bader_charge_e": -0.81}], "from_the_chosen_site_Å": 4.63, "film's_change": {"furthest_move": "O by 1.25 Å", "move_over_0.5_Å": "3 O and 1 Ga", "bonds_broken": "1 In–O and 1 Zn–O", "bonds_made": "2 Ga–O and 1 Zn–O"}, "atoms_within_3.5_Å_xyz": "F 0.00 0.00 0.00; Ga 0.76 -0.62 1.71; Ga 1.08 -0.21 -1.90; O 1.86 1.29 -1.19; O -0.08 -1.68 -2.06; O 0.02 0.95 2.58; O 1.50 -2.22 0.73; O -0.78 -1.63 2.21; O 2.56 -0.02 1.38; O -2.62 -1.46 -0.27; Zn -1.66 1.68 1.89; Ga -1.86 -1.43 -1.94; O -1.89 0.41 -2.43; Ga -1.99 2.01 -1.55; O -2.74 1.76 0.14; Ga 2.88 1.53 0.26; Ga -1.89 -2.49 1.03", "its_own_atoms'_wavenumbers_cm⁻¹": [330, 253, 219], "formation_energy_eV": {"r²SCAN": -3.13, "HSE06": -3.16, "DD-PBE0": -3.71, "HISS": -3.8, "HSE06, relaxed": -3.19}, "of_which_the_images'_correction_in_r²SCAN_eV": 0.12, "to_add_for_a_free_energy_eV": {"against": "1 bar of F₂", "100 °C": 0.32}}], "notes": ["At charge −1, this is the form into which it settled while its hops were searched, 0.08 eV under the first search's lowest in r²SCAN."], "note_on_the_runs": "A run of rough relaxations has up to four, with the time of all and the steps of the longest.", "run_times": ["rough r²SCAN relaxations of a search, in our DFT code, 14 runs (168 to 169 atoms): 231 to 1,313 s each on 4 vCPUs (AMD EPYC, Intel Xeon).", "relaxations with a learned potential, and not DFT (169 atoms): 6 s on one shared H100.", "r²SCAN relaxation and single point, in our DFT code, 5 runs (168 to 169 atoms): 254 to 600 s each on 8 vCPUs (AMD EPYC, Intel Xeon).", "single points in HSE06, DD-PBE0, HISS, with the search for lower states, in our DFT code, 2 runs (169 atoms): 44 to 67 s each on one H100.", "HSE06 relaxation and single point, in our DFT code, 2 runs (169 atoms): 25 to 34 s each on one H100.", "r²SCAN force constants by finite differences, in our DFT code, 3 runs (168 to 169 atoms): 255 to 527 s each on 8 vCPUs (AMD EPYC, Intel Xeon).", "the molecule F₂ in each method, with its modes, in our DFT code (2 atoms): 341 s on 8 vCPUs (Intel Xeon).", "rough r²SCAN relaxations of a search, in our DFT code (168 atoms): 57 s on 8 vCPUs (Intel Xeon).", "single points in HSE06, DD-PBE0, HISS, with the search for lower states, in our DFT code (168 atoms): 42 s on one H200.", "HSE06 relaxation and single point, in our DFT code (168 atoms): 28 s on one H200.", "single points in r²SCAN, HSE06, DD-PBE0, HISS, with the search for lower states, in our DFT code (168 atoms): 141 s on one H200.", "single points in HSE06, with the search for lower states, in our DFT code (168 atoms): 35 s on one H200."]}